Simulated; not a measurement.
{"formula": "BaGdAuTe3", "space_group": "Cmcm", "property": "band gap", "method": {"name": "HSE06, without phonons or spin–orbit coupling, but for the values that name the coupling", "program": "dft", "known_error": "In our tests on 150 semiconductors to which it gave 1 to 4 eV, HSE06 missed the measured gap by 0.3 eV on average, and was up to about 1 eV too narrow in ionic ones."}, "notes": ["HSE06's band edges were sought on its k-mesh, at points where the ground state's bands lie at or near their edges, and where its own levels pointed to a narrower gap. So a place that symmetry doesn't fix is usually taken from those bands, and is only rough.", "That is with the moments along c, and is only an estimate, since a magnet's band edges may be other states in the two methods.", "Coordinates of k are in the reciprocal axes of the conventional cell.", "The remaining notes are on the crystal's structure and ground state.", "r²SCAN+rVV10 can choose the wrong magnetic order, or give one to a crystal that really has none."], "caution": "The crystal's structure or ground state is in some doubt; see the notes after the results.", "structure": {"cell": {"a": 4.47, "b": 14.958, "c": 11.448}, "sites": [["Ba", "4c", 0, 0.2431, 0.25], ["Gd", "4a", 0, 0, 0], ["Au", "4c", 0, 0.5352, 0.25], ["Te", "4c", 0, 0.9209, 0.25], ["Te", "8f", 0, 0.359, 0.5527]], "relaxed_in": "r²SCAN+rVV10", "starting_structure": "a calculated one from the Open Quantum Materials Database"}, "values": {"band_gap_eV": 1.15, "gap_type": "indirect", "valence_top_at": "Γ", "conduction_bottom_at": "zone-boundary point k = (0, 1, 0)", "least_direct_gap_eV": 1.43, "least_direct_gap_at": "near k = (0, 0.25, 0)", "band_gap_with_spin_orbit_eV": 0.97}, "ground_state": {"method": "r²SCAN+rVV10", "program": "dft", "energy_above_hull_meV_per_atom": 0, "band_gap_eV": 0.86, "band_gap_with_spin_orbit_eV": 0.68, "magnetic_order": "antiferromagnetic", "kind_of_order_is_decided_in_this_method": false}, "notes_on_the_results": {"notes": ["The gap with spin–orbit coupling is HSE06's, less the 0.18 eV that the coupling takes from the gap in r²SCAN+rVV10 on this structure.", "The remaining notes are on the crystal's structure and ground state.", "The magnetic order is undecided, since the lowest states are too close to rank with confidence.", "The gap depends on the order: in r²SCAN+rVV10 and on the same k-points, another state, with a net moment of 7.0 μB per formula unit, has a gap that is 0.20 eV narrower."]}, "run_times": {"this_property": ["HSE06 single point with band energies (12 atoms, 24 k-points, bands at 6 k-points, spin-polarised): 44 s on 16 vCPUs (AMD EPYC).", "PBEsol+U single point (12 atoms, 10 k-points, spin-polarised): 13 s on 4 vCPUs (Intel Xeon).", "HSE06 single point (12 atoms, 24 k-points, spin-polarised): 56 s on 16 vCPUs (Intel Xeon).", "Together these used 28 vCPU-minutes."]}}